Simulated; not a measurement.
{"formula": "GeBr2", "space_group": "Cmce", "property": "relaxed structure and formation energy", "method": {"name": "r²SCAN+rVV10", "program": "dft", "known_error": "On layered crystals in our tests, it missed measured formation enthalpies by 0.08 eV per atom and volumes by 1.9% on average. Its competing phases and elements may have used any of our builds. Put on one zero, their energies agreed within 0.13 meV per atom in nine of ten, but about one magnetic run in fifty ended in another state."}, "notes": ["A learned potential took the relaxation's first steps, and DFT finished it. No distortion of lower symmetry was looked for, except any that an order of spins or orbitals brings, so the crystal may be unstable against one.", "The hull is built from a list of measured and predicted phases of these elements, in the same method. Most of those were relaxed by a learned potential and then loosely by DFT, which in a few left the potential's cell as it was.", "The gap of a halide in r²SCAN+rVV10 is typically 25 to 35% too narrow, by our tests."], "values": {"formation_energy_eV_per_atom": -0.543, "energy_above_hull_meV_per_atom": 20, "cohesive_energy_eV_per_atom": 2.88, "band_gap_eV": 2.35, "gap_is_direct": false, "least_direct_gap_eV": 2.47, "density_g_per_cm3": 4.35, "volume_Å3_per_atom": 29.59, "magnetic_order": "none", "dimensions_of_bonding": 2, "is_polar": false, "nearest_neighbours_Å": {"Ge–Br": 2.81}, "neighbours": {"Ge": "6 Br at 2.81 Å [GeBr₆ octahedron]", "Br": "3 Ge at 2.81 Å"}, "shortest_distances_of_other_pairs_Å": {"Ge–Ge": 3.97}, "lowest_mixture_of_other_formulas": [{"formula": "GeBr3", "space_group": "C2/m", "share_of_atoms": 0.889, "formation_energy_eV_per_atom": -0.631, "structure_is_by_analogy": true}, {"formula": "Ge", "share_of_atoms": 0.111}], "energy_above_that_mixture_meV_per_atom": 18}, "measured": ["Measured on GeBr2 (P21/c): volume 30.49 Å³/atom (diffraction)."], "structure": {"cell": {"a": 4.007, "b": 6.86, "c": 12.919}, "sites": [["Ge", "4a", 0, 0, 0], ["Br", "8f", 0, 0.1653, 0.3749]], "relaxed_in": "r²SCAN+rVV10", "before_relaxation": {"source": "a guess, made by putting other elements into another crystal's structure, and relaxing or resizing it with learned potentials", "space_group": "Cmce", "cell": {"a": 4.01, "b": 6.939, "c": 13.777}, "sites": [["Ge", "4a", 0, 0, 0], ["Br", "8f", 0, 0.1666, 0.3829]]}}, "notes_on_the_results": {"notes": ["Through its 6 Br, Ge shares edges with 6 Ge.", "The strongest bonds, judged by their lengths, form layers, and the shortest contact between those is Br–Br at 3.80 Å.", "The formation energy is relative to diamond Ge and solid Br₂.", "The crystal lies 20 meV per atom above another structure of this formula, one from the Materials Project in space group P2_1/c, whose strongest bonds, judged by their lengths, form chains. That structure has a formation energy of −0.563 eV per atom and 29.8 Å³ per atom, and is listed with 24 atoms in its primitive cell. On its own mesh of k-points, that structure's gap is 3.0 eV in r²SCAN+rVV10. The Materials Project or the COD lists a sample in that space group.", "No moments survive from a start with parallel spins.", "The band gap is indirect, from a point near k = (0, 0.28, 0) to Γ. At their nearest, the two edges' k-points lie 0.25 Å⁻¹ apart. The least direct gap lies at Γ. Here k is in the reciprocal axes of the conventional cell."]}, "run_times": {"relaxation_and_ground_state": ["The learned potential PET-MAD, first guess at the structure, which DFT may not use (6 atoms): 20 s on 4 vCPUs (AMD EPYC).", "r²SCAN+rVV10 single point (6 atoms, 48 k-points, spin-polarised): 10 s on 4 vCPUs (Intel Xeon).", "r²SCAN+rVV10 relaxation (6 atoms, 48 k-points, 7 steps): 13 s on 4 vCPUs (Intel Xeon).", "r²SCAN+rVV10 relaxation (6 atoms, 300 k-points, 3 steps): 9 s on 16 vCPUs (Intel Xeon).", "r²SCAN+rVV10 single point with band energies, 2 runs (6 atoms, 48 k-points): 8 s (bands at 18 k-points) and 14 s (bands at 85 k-points) on 4 vCPUs (Intel Xeon).", "Together these used 6.7 vCPU-minutes."]}}